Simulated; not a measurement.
{"formula": "CrPS4", "space_group": "C2/m", "property": "one free layer's structure and bands, and the energy to peel it off the crystal", "method": {"name": "r²SCAN+rVV10, with HSE06 for the gap that is marked so", "program": "dft", "known_error": "Layers with moments or a Hubbard U are all but untested against measurement, and in our tests of r²SCAN+rVV10 on others its exfoliation energies lay within the wide scatter of measurements for three crystals and 35% under the one measurement for a fourth, the gaps of 11 monolayers were on average a fifth narrower than tunnelling spectra give on a substrate (which itself narrows them), and the ionisation energies of three dichalcogenides were within 0.15 eV of the usual values on a substrate, so that with the narrow gaps their affinities came out 0.4 to 0.6 eV too large, while wide-gap BN's ionisation energy was 1.5 eV too small. Those tests were all without HSE06."}, "notes": ["The layer's values leave out spin–orbit coupling.", "The free layer keeps the order of spins that it has within the crystal, though the crystal as a whole is antiferromagnetic, and no other was tried.", "The shortest contact between the crystal's layers is S–S.", "The layer was relaxed with about 14 Å of vacuum between its images, keeping its symmetry, and wasn't tested for distortions or unstable vibrations. Its cell is converged to about 0.3% by its stress, with any steps made between relaxations in fixed cells.", "The space group and the ground state are the bulk crystal's, as are the sizes of the errors in the later notes, though their warnings about the method hold for the layer too.", "The remaining notes are on the crystal's structure and ground state.", "Without a U, the gap in r²SCAN+rVV10 of a compound with moments on an open d shell can be several times too narrow.", "r²SCAN+rVV10 can choose the wrong magnetic order, or give one to a crystal that really has none."], "caution": "Some of these results are doubtful; see the notes after them.", "values": {"exfoliation_energy_meV_per_Å2": 16.8, "exfoliation_energy_meV_per_atom": 55, "layer_band_gap_eV": 1.4, "layer_gap_is_direct": true, "layer_least_direct_gap_within_one_spin_eV": 1.78, "layer_valence_top_at": "Γ", "layer_conduction_bottom_at": "Γ", "layer_band_gap_hse06_eV": 2.28, "layer_ionisation_energy_eV": 6.15, "layer_electron_affinity_eV": 4.74, "layer_magnetic_order": "ferromagnetic", "layer_net_moment_μB_per_formula_unit": 3.0, "layer_thickness_between_outermost_nuclei_Å": 3.7, "layer_strain_when_freed_percent": {"least": -0.2, "greatest": -0.1}, "layer_spacing_in_the_crystal_Å": 6.15, "shortest_contact_between_layers_Å": 3.6}, "structure": {"free_layer": {"layer_group_in_its_standard_setting": "c2/m11", "cell": {"a": 6.528, "b": 6.528, "gamma": 112.44}, "columns": ["element", "x", "y", "height_Å", "moment_within_its_sphere_μB"], "atoms": [["Cr", 0.2459, 0.2459, 0.0, 2.72], ["Cr", 0.7541, 0.7541, 0.0, 2.72], ["P", 0.7949, 0.2051, -1.028, 0.02], ["P", 0.2051, 0.7949, 1.028, 0.02], ["S", 0.0944, 0.3731, -1.851, 0.0], ["S", 0.6269, 0.9056, -1.851, 0.0], ["S", 0.603, 0.397, -1.181, -0.02], ["S", 0.1268, 0.8731, -0.88, -0.05], ["S", 0.8731, 0.1268, 0.88, -0.05], ["S", 0.397, 0.603, 1.181, -0.02], ["S", 0.3731, 0.0944, 1.851, 0.0], ["S", 0.9056, 0.6269, 1.851, 0.0]], "relaxed_in": "r²SCAN+rVV10"}, "bulk_crystal": {"cell": {"a": 10.878, "b": 7.267, "c": 6.15, "beta": 92.06}, "sites": [["Cr", "4g", 0, 0.2453, 0], ["P", "4i", 0.2024, 0, 0.8359], ["S", "4i", 0.1294, 0, 0.1457], ["S", "4i", 0.3935, 0, 0.8097], ["S", "8j", 0.1343, 0.2335, 0.7013]], "relaxed_in": "r²SCAN+rVV10", "starting_structure": "a measured one from the Crystallography Open Database"}}, "ground_state": {"method": "r²SCAN+rVV10", "program": "dft", "energy_above_hull_meV_per_atom": 0, "magnetic_order": "antiferromagnetic"}, "notes_on_the_results": {"notes": ["The edges of the layer's gap belong to opposite spins.", "Where the edges lie is less sure than the gap, since other valleys may come close.", "In HSE06, by the DFT code, at the same positions and without spin–orbit coupling, the layer's gap is 2.28 eV. The crystal's gap in HSE06 is 2.21 eV.", "The remaining notes are on the crystal's structure and ground state.", "The crystal's relaxation began in space group C2 with 12 atoms in the primitive cell, and ended within 0.03 Å of the higher symmetry of space group C2/m."]}, "run_times": {"this_property": ["r²SCAN+rVV10 single point, 8 runs (24 atoms, 48 k-points, spin-polarised): 19 to 64 s each on 16 vCPUs, summing to 5.8 min.", "r²SCAN+rVV10 single point, 2 runs (12 atoms, 16 k-points, spin-polarised, cell with vacuum): 89 s to 1.7 min each on 4 vCPUs (Intel Xeon).", "r²SCAN+rVV10 relaxation in a fixed cell, 4 runs (12 atoms, 16 k-points, spin-polarised, cell with vacuum): from 61 s (5 steps) to 90 s (6 steps) on 16 vCPUs, summing to 5.1 min.", "r²SCAN+rVV10 single point with band energies, 2 runs (12 atoms, 16 k-points, spin-polarised, cell with vacuum): 22 s (bands at 24 k-points) and 25 s (bands at 50 k-points) on 16 vCPUs (AMD EPYC).", "HSE06 single point with band energies (12 atoms, 12 k-points, bands at 2 k-points, spin-polarised, cell with vacuum): 1.7 min on 32 vCPUs (AMD EPYC).", "HSE06 single point with band energies (24 atoms, 18 k-points, bands at 4 k-points, spin-polarised): 3.9 min on 16 vCPUs (AMD EPYC).", "Together these used 5.3 vCPU-hours."]}}